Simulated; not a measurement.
{"formula": "Sr2Pd2Si", "space_group": "Fdd2", "property": "relaxed structure and formation energy", "method": {"name": "r²SCAN", "program": "dft", "known_error": "On alloys and other crystals with few anions or none in our tests, it missed measured formation enthalpies by 0.05 eV per atom and volumes by 1.5% on average. Its competing phases and elements may have used one too. Put on one zero, their energies agreed within 0.13 meV per atom in nine of ten, but about one magnetic run in fifty ended in another state."}, "notes": ["A learned potential took the relaxation's first steps, and DFT finished it. No distortion of lower symmetry was looked for, except any that an order of spins or orbitals brings, so the crystal may be unstable against one.", "The hull is built from a list of measured and predicted phases of these elements, in the same method. Most of those were relaxed by a learned potential and then loosely by DFT, which in a few left the potential's cell as it was.", "In our tests the cohesive energies of 22 transition metals missed by 0.4 eV per atom on average, and a compound carries its elements' errors in proportion.", "The states at the Fermi level are averaged over about 0.1 eV.", "The formation energy is relative to fcc Sr (ferromagnetic in r²SCAN, unlike the real metal; the moments lower that metal by about 8 meV per Sr atom), fcc Pd (ferromagnetic in r²SCAN, unlike the real metal; the moments lower that metal by about 10 meV per Pd atom) and diamond Si."], "caution": "Some of these results are doubtful; see the notes after them.", "structure": {"cell": {"a": 10.34, "b": 15.362, "c": 5.918}, "sites": [["Sr", "16b", 0.083, 0.202, 0], ["Pd", "16b", 0.0939, 0.1284, 0.4942], ["Si", "8a", 0, 0, 0.2861]], "relaxed_in": "r²SCAN", "before_relaxation": {"source": "a guess, made by putting other elements into another crystal's structure, and relaxing or resizing it with learned potentials", "space_group": "Fdd2", "cell": {"a": 10.155, "b": 15.543, "c": 5.925}, "sites": [["Sr", "16b", 0.0828, 0.2032, 0], ["Pd", "16b", 0.0954, 0.1287, 0.4863], ["Si", "8a", 0, 0, 0.2887]]}}, "values": {"formation_energy_eV_per_atom": -0.747, "energy_above_hull_meV_per_atom": 0, "cohesive_energy_eV_per_atom": 4.04, "band_gap_eV": 0.0, "states_at_fermi_level_per_eV_per_atom": 0.12, "unenhanced_sommerfeld_coefficient_mJ_per_K2_per_mol_of_atoms": 0.28, "density_g_per_cm3": 5.88, "volume_Å3_per_atom": 23.5, "magnetic_order": "none", "dimensions_of_bonding": 3, "is_polar": true, "nearest_neighbours_Å": {"Pd–Si": 2.48, "Sr–Pd": 3.12}, "neighbours": {"Sr": "6 Pd at 3.12 to 3.33 Å, 4 Si at 3.33 to 3.69 Å and 5 Sr (2 at 3.73, 1 at 3.75 and 2 at 3.80 Å)", "Pd": "2 Si at 2.48 and 2.52 Å (153° apart), 2 Pd at 2.98 Å and 6 Sr at 3.12 to 3.33 Å", "Si": "4 Pd (2 at 2.48 and 2 at 2.52 Å) and 8 Sr at 3.33 to 3.69 Å [icosahedron]"}, "lowest_mixture_of_other_formulas": [{"formula": "SrPdSi", "space_group": "P2_13", "share_of_atoms": 0.6, "formation_energy_eV_per_atom": -0.807, "structure_is_from": "the Materials Project"}, {"formula": "SrPd", "space_group": "Cmcm", "share_of_atoms": 0.4, "formation_energy_eV_per_atom": -0.606, "structure_is_from": "the Materials Project"}], "energy_above_that_mixture_meV_per_atom": -20}, "notes_on_the_results": {"notes": ["Learned potentials relaxed some other structures of this formula and put them higher, and DFT didn't calculate them, so one may still be lower. The nearest is in space group C2/c, and is estimated to lie about 40 meV per atom higher.", "The relaxed crystal is itself among the listed phases, one built by analogy with a form of Sr₂Pd₂Al.", "No lower state came from starting with parallel spins.", "It has no gap, as the valence and conduction bands overlap, by at least 0.29 eV."]}, "run_times": {"relaxation_and_ground_state": ["The learned potential PET-MAD, first guess at the structure, which DFT may not use (10 atoms): 11 s on 4 vCPUs (AMD EPYC).", "r²SCAN single point, 4 runs (10 atoms): from 14 s (144 k-points, light settings) to 24 s (144 k-points, spin-polarised, light settings) on 4 vCPUs (AMD EPYC), summing to 77 s.", "r²SCAN single point (10 atoms, 480 k-points): 14 s on 16 vCPUs (AMD EPYC).", "r²SCAN relaxation (10 atoms, 192 k-points, 4 steps): 14 s on 16 vCPUs (AMD EPYC).", "r²SCAN single point with band energies, 2 runs (10 atoms, 240 k-points): 30 s (bands at 195 k-points) and 52 s (bands at 571 k-points) on 16 vCPUs (AMD EPYC).", "r²SCAN single point with band energies, 2 runs (10 atoms, 240 k-points): 28 s (bands at 17 k-points) and 32 s (bands at 12 k-points) on 4 vCPUs (AMD EPYC).", "Together these used 39 vCPU-minutes."]}}